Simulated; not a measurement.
{"formula": "TbCu4Al8", "space_group": "I4/mmm", "property": "Bader charges", "method": {"name": "r²SCAN, with Bader's analysis of the density", "program": "our DFT code", "known_error": "In our tests on ten compounds of lanthanides with 4f in the core, our DFT code's charge on the lanthanide was 0.03 to 0.08 e higher than VASP's, and no other element's differed by more."}, "notes": ["Sites are numbered by element in the order of the structure's list, and are given only where an element's atoms differ by 0.05 e or more.", "A Bader charge is not an oxidation state: in a salt it's usually smaller, and in an alloy it also counts how the atoms share the space.", "Our own script averages the atoms' charges, and gives any maximum of the density on a bond between two like atoms of a non-metal or metalloid to those atoms.", "Electrons between the atoms, as in an electride, count as an atom's unless the density has a maximum there.", "The remaining notes are on the crystal's structure and ground state.", "Tb is calculated as trivalent, with its 4f electrons held in the core, so their moment and levels are left out. Its PAW file is pslibrary's, regenerated with an added f projector that was set by agreement with VASP."], "structure": {"cell": {"a": 8.741, "c": 5.095}, "sites": [["Tb", "2a", 0, 0, 0], ["Cu", "8f", 0.25, 0.25, 0.25], ["Al", "8i", 0.3483, 0, 0], ["Al", "8j", 0.2806, 0.5, 0]], "relaxed_in": "r²SCAN", "starting_structure": "a calculated one from the Materials Project"}, "values": {"mean_charges_e": {"Tb": 1.33, "Cu": -1.48, "Al": 0.57}, "charges_of_unlike_sites_e": {"Al1": 0.48, "Al2": 0.67}, "mean_basin_volumes_Å3": {"Tb": 17.3, "Cu": 18.4, "Al": 13.0}}, "ground_state": {"method": "r²SCAN", "program": "our DFT code", "energy_above_hull_meV_per_atom": 0, "magnetic_order_without_4f_moments": "none"}, "run_times": {"this_property": ["Our DFT code, r²SCAN single point with Bader charges (13 atoms, 500 k-points): 44 s on 4 vCPUs (AMD EPYC)."]}}